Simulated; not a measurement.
{"formula": "Tl3SrNi2F9", "space_group": "P-3m1", "property": "band gap", "method": {"name": "HSE06, without phonons or spin–orbit coupling, but for the values that name the coupling", "program": "dft", "known_error": "In our tests on 44 magnetic insulators of 3d metals, HSE06 missed the measured gap, mostly an edge of absorption, by 0.7 eV on average, and was usually too wide."}, "notes": ["Excitations within a partly filled d shell can absorb light far below this gap.", "That is with the moments along c, and is only an estimate, since a magnet's band edges may be other states in the two methods.", "The remaining notes are on the crystal's structure and ground state.", "r²SCAN+U can choose the wrong magnetic order, or give one to a crystal that really has none."], "values": {"band_gap_eV": 5.06, "gap_type": "indirect", "valence_top_at": "H", "conduction_bottom_at": "L", "least_direct_gap_eV": 5.11, "least_direct_gap_at": "L", "band_gap_with_spin_orbit_eV": 4.87, "sizes_of_the_largest_moments_within_atomic_spheres_μB": {"Ni": 1.75}}, "structure": {"cell": {"a": 5.965, "c": 7.677}, "sites": [["Tl", "1a", 0, 0, 0], ["Tl", "2d", "1/3", "2/3", 0.2914], ["Sr", "1b", 0, 0, 0.5], ["Ni", "2d", "1/3", "2/3", 0.8465], ["F", "3e", 0.5, 0, 0], ["F", "6i", 0.1764, 0.8236, 0.6995]], "relaxed_in": "r²SCAN+U (U = 2.4 eV on Ni)", "starting_structure": "a calculated one from the Alexandria database"}, "ground_state": {"method": "r²SCAN+U", "program": "dft", "energy_above_hull_meV_per_atom": 32, "band_gap_eV": 4.28, "band_gap_with_spin_orbit_eV": 4.09, "magnetic_order": "antiferromagnetic"}, "notes_on_the_results": {"notes": ["The gap with spin–orbit coupling is HSE06's, less the 0.19 eV that the coupling takes from the gap in r²SCAN+U on this structure."]}, "run_times": {"this_property": ["HSE06 single point with band energies (15 atoms, 36 k-points, bands at 3 k-points, spin-polarised): 94 s on 16 vCPUs (Intel Xeon)."]}}